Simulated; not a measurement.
{"step": "Al(CH3)2Cl* → Al(CH3)Cl* + CH3*", "covered_by": "CH3*, 6 in the cell, or 6.6 a nm²", "face": "CoAl(110)", "about": "Part of a network of reactions for the thermal atomic layer deposition of CoAl on itself. The slab was cut from the crystal at rev-vdW-DF2's lattice (a = 2.839 Å), and is 6.2 Å thick, with its lowest 50% of atoms held and Al and Co outermost. It's the face that NiAl and RhAl have lowest in rev-vdW-DF2, and its surface energy is 5% above that of CoAl's own lowest, (210), at the middle of the film's range of chemical potentials. In rev-vdW-DF2's tests of this slab with Cl, CO and an adatom, a finer k-mesh than the energies' moved an energy of adsorption by up to 0.02 eV (0.8%), a wider cell (where the site was the same) by 0.006 eV (0.3%), and more held layers by 0.04 eV (1.9%), where the percentages are of those energies' mean size. The clean slab has no moment in rev-vdW-DF2, but r²SCAN+rVV10 has a magnetic state that is 41 meV an atom lower, which isn't used.", "method": "Plane-wave PAW DFT in our DFT code. rev-vdW-DF2 made the structures and vibrations, from starts that learned potentials proposed, and r²SCAN+rVV10, optB88-vdW and RPBE are single points on those structures. optB88-vdW is close kin to rev-vdW-DF2, so their agreement shows little. RPBE has no dispersion, so it binds large fragments too weakly, to the slab and to each other. A star marks what is adsorbed. Energies are electronic, with no zero-point energy unless they say so. PET-MAD ran with D3 dispersion. The slab is Al32Co32, with its lowest 32 atoms held, in a cell of 0.91 nm² by 25 Å, with a dipole correction. Its k-mesh is 2×2 shifted for structures and 3×3 shifted for energies, which are extrapolated from a Gaussian smearing of 0.2 eV. Each energy had a search for lower electronic states. rev-vdW-DF2's also tested for a magnet, and the other methods have spin only where it found one. In a bond or a structure the slab's atoms are marked (s) and the layer's (l), and z is from the slab's highest atom under the layer alone. Atoms count as bonded within 1.22 times the sum of their covalent radii plus 0.1 Å, and hollows of different stacking aren't told apart. Wavenumbers are with the slab held still, so by the reduced mass the stretch of a bond to one of its atoms is too low, by up to about half where that atom is much the lighter. The layer is held still too, so the stretch of a heavy atom's bond to one of its light atoms can be several times too low. The layer's copies are spectators, and whatever the equation names is added to them. Every structure has that same count, which stay whole on the slab but are arranged anew, and its energy is taken against the layer alone, as its own search arranged it, which needn't be the lowest way. What is added can squeeze the spectators into the rest of a small cell, which can cost more than on a wide face at this coverage. Only a metal atom that is added, bare or in a complex, may bond to spectators, and not if one of its ligands is their like. Any other bond to one counts as another species, and so as another step. Whether such a layer would form, or last at a process's temperature, isn't tested here. Each reactant and product is at its lowest found, in a cell of its own with the whole layer. But Al(CH3)2Cl* was sought by landing the free molecule, so a lower form may lie behind a barrier. A path may pass through such a form, and the values still count from the given one.", "the_layer_alone_in_rev-vdW-DF2": {"copies_by_their_bonds": {"C to 1 Al and 1 Co": 2, "C to 1 Co": 2, "C to 1 Al and 2 Co": 2}}, "search": "The learned potential PET-MAD began 18 scans and 40 guesses with the bonds half made, tried tops in 96 further arrangements of the spectators, and refined the lowest. DFT tried 3 of its lowest paths, and a lower one may exist. Moves between sites, of the spectators too, are taken to be faster than the step.", "known_errors": ["Against 15 barriers of small molecules on Ru, Rh, Ir and NiAl, derived from measurements (three are those of functionals that match molecular beams, one of them RPBE), the mean absolute error was 0.41 eV (46% of the mean size) in rev-vdW-DF2, 0.50 (55%) in r²SCAN+rVV10, 0.35 (39%) in optB88-vdW and 0.16 (18%) in RPBE. On average rev-vdW-DF2 put the 7 from the gas 0.56 eV (77%) too low, the 5 splittings on the surface 0.29 eV (31%) too low and the 3 recombinations 0.28 eV (22%) too high. In rev-vdW-DF2, 29 differences between them of over 0.2 eV (0.87 on average) were 58% off, and 86% had the right sign. So rev-vdW-DF2 missed our pass mark (0.2 eV and 25%, with differences under 50% off and 85% right in sign). RPBE met it. Trends between faces are barely tested. No measured case had a halogen, a precursor or a large ligand, or was on Mo or a silicide.", "In all 26 whole reactions that were checked against tabulated enthalpies (of metal halides, carbonyls and RuO₄), all four methods put the way from the gaseous precursor to the film too far uphill, by a mean 1.6 to 1.9 eV a molecule (47% to 57% of the mean size). Their spread doesn't show this error, and how it's shared among the steps is unknown.", "That check is of clean faces. Among spectators only two values were checked, water's binding among O on Ru and CO's barrier to burning among O on Rh (with 0.44 of a layer, against the measured 0.5), and the mean absolute error was 0.18 eV (20% of the mean size) in rev-vdW-DF2, 0.33 (37%) in r²SCAN+rVV10, 0.18 (21%) in optB88-vdW and 0.27 (30%) in RPBE. These are too few for a pass.", "A lower arrangement may exist. A fragment that is no step's reactant has seldom had such a start.", "Of 161 random states and tops on covered faces, a search twice as long from another seed found one lower by over 0.1 eV for 29 (18%), by 1.12 eV at most, and only a higher one for 25. It found one for 1 of the 2 that had none.", "In 14 random cases with no spin in the narrower cells, VASP's r²SCAN+rVV10 gave the saddles' heights over their two ends within 0.008 eV of this program's on average (1.0% of their mean size), and 0.04 eV at worst."], "outcome": "The top is a saddle that was converged on DFT's forces, with a negative curvature along its mode. DFT relaxations from its two sides gave the structures before and after it. Those could stop at 0.05 eV/Å, so either may be a shelf and no true minimum.", "top_above_the_reactants_eV": {"covered": {"rev-vdW-DF2": 1.0, "r²SCAN+rVV10": 0.95, "optB88-vdW": 1.02, "RPBE": 1.04, "range": "0.09 eV, 9% of their mean size (0.07 eV without RPBE)"}, "clean": {"r²SCAN+rVV10": 0.09, "optB88-vdW": 0.26, "RPBE": 0.33}}, "top_above_the_free_molecule_eV": {"covered": {"rev-vdW-DF2": 0.44, "r²SCAN+rVV10": 0.09, "optB88-vdW": 0.5, "RPBE": 2.24, "range": "2.15 eV, 263% of their mean size (0.41 eV without RPBE)", "signs": "agree"}, "clean": {"r²SCAN+rVV10": -1.63, "optB88-vdW": -1.28, "RPBE": -0.2}}, "rise_of_the_top_from_the_clean_face_eV": {"r²SCAN+rVV10": 1.72, "optB88-vdW": 1.78, "RPBE": 2.45, "signs": "agree"}, "rates": {"about": "By transition-state theory, at kT/h over the highest in free energy of the top and the two sides, with no tunnelling, diffusion or count of equivalent paths. Where two fragments meet, a constant is per site, and is to be multiplied by both coverages. The adsorbate's atoms vibrate harmonically on a rigid slab, with imaginary modes and those under 50 cm⁻¹ raised to that, which understates the entropy of what is loosely bound. They leave out the layer's own vibrations and the entropy of its arrangements. The products apart have no energy here, so no rise to them is counted.", "°C": [200, 300, 400], "forward": {"rev-vdW-DF2_zero_point_change_to_the_top_eV": -0.01, "rev-vdW-DF2_prefactor_over_the_top_at_300_°C_per_s": "2.2e+12", "log10_rate_constant_per_s": {"rev-vdW-DF2": [1.8, 3.6, 4.9], "r²SCAN+rVV10": [2.3, 4.1, 5.3], "optB88-vdW": [1.5, 3.4, 4.8], "RPBE": [1.3, 3.2, 4.6], "range": [1.0, 0.9, 0.7], "range_without_RPBE": [0.8, 0.7, 0.5]}}, "from_the_gas": {"about": "Of an ideal gas that is trapped at every collision, and then either leaves or takes this step, on 15 sites a nm². It assumes a free way to where the path begins, which may be a ready hole in the layer, so the real chance may be orders of magnitude lower.", "collisions_per_site_and_s_at_10_Pa": [8400.0, 7600.0, 7000.0], "log10_chance_per_collision_if_the_way_in_is_free": {"rev-vdW-DF2": [-11.7, -10.7, -10.0], "r²SCAN+rVV10": [-8.1, -7.7, -7.4], "optB88-vdW": [-12.3, -11.3, -10.5], "RPBE": [-31.0, -26.6, -23.5], "range": [22.9, 18.9, 16.1], "range_without_RPBE": [4.2, 3.6, 3.1]}}}, "in_rev-vdW-DF2": {"apart": {"Al(CH3)2Cl*": "Al to 2 Al and 1 Co; Cl to 1 Al", "CH3*": "C to 1 Co"}, "along_the_path": {"before": {"eV_against_the_top_on_the_structures_mesh": -0.73, "parting_Al1–C2_Å": 2.01, "bonded": "Al to 1 Al and 1 Co; Cl to 1 Co"}, "top": {"eV_against_the_top_on_the_structures_mesh": 0.0, "parting_Al1–C2_Å": 3.03, "bonded": "Al to 2 Al and 1 Co; C to 1 Al; Cl to 1 Co"}, "after": {"eV_against_the_top_on_the_structures_mesh": -0.13, "parting_Al1–C2_Å": 3.26, "bonded": "Al to 2 Al and 1 Co; C to 1 Al and 1 Co; Cl to 1 Co"}}, "at_the_top": {"bonds_to_the_slab_Å": {"Al1–Co(s)": [2.24], "Al1–Al(s)": [2.96, 3.04], "C2–Al(s)": [2.12], "Cl10–Co(s)": [2.48]}, "own_bonds_Å": {"Al1–C6": 1.98, "Al1–Cl10": 2.26}, "bader_charge_e": -0.17, "bader_charges_e": {"Al1": 1.95, "C2": -0.62, "C6": -0.7, "Cl10": -0.75}, "work_function_eV": {"the_layer_alone": 4.19, "with_it": 4.05}, "moment_of_the_cell_μB": 1.1, "wavenumbers_cm-1": "73 90 111 116 123 134 180 205 211 261 329 359 380 532 606 611 620 674 1127 1178 1388 1397 1399 1412 2895 2920 2962 2986 3018 3060", "to_the_nearest_spectators_Å": ["H8–H(l) 2.14", "Cl10–H(l) 2.45", "Al1–H(l) 2.62"]}}, "notes": ["In RPBE the reactant lies above the free molecule at this structure, so barriers and rates from that state mean little there."], "doubts": ["Some of these results are doubtful; see the notes after them."], "notes_on_the_results": {"doubts": ["In rev-vdW-DF2 1 of 6 starts of Al(CH3)2Cl* didn't stay as they were. The lowest of those bonded to a spectator, or changed or pushed off one, 0.17 eV below the given state, which may be short-lived.", "In rev-vdW-DF2 1 of 5 starts of Al(CH3)2Cl* on the clean face didn't stay as they were. The lowest of those became Al(CH3)Cl* + CH3*, 0.42 eV below the given state, which may be short-lived.", "On PET-MAD 31 of 112 starts of Al(CH3)2Cl* on the clean face broke up, so it may split as it lands. Its state is only the lowest that stayed whole.", "On a rigid slab the saddle has no imaginary mode, so its lowest one is left out of the rates.", "The top has a moment, but r²SCAN+rVV10 would make the whole slab a magnet. So that method ran without spin, and its energy includes rev-vdW-DF2's change with spin, of -0.03 eV."]}, "run_times": ["a search for a fragment's layers with the learned potential PET-MAD (116 atoms): 4,839 s on 16 vCPUs (AMD EPYC).", "anneals by molecular dynamics, and relaxations with a learned potential, and not DFT (88 atoms): 26 s on one shared H100.", "relaxations with a learned potential, and not DFT (88 atoms): 2 s on one shared H100.", "rev-vdW-DF2 relaxation of a slab in our DFT code, 5 runs (88 atoms): 83 to 201 s each on 16 vCPUs (AMD EPYC).", "rev-vdW-DF2 single point on a slab in our DFT code, with a search for lower electronic states, 5 runs (88 to 98 atoms): 44 to 1,759 s each on 16 vCPUs (AMD EPYC, Intel Xeon).", "a search for a fragment's poses with the learned potential PET-MAD (74 atoms): 1,308 s on 16 vCPUs (AMD EPYC).", "a search for a step's saddles with the learned potential PET-MAD, 2 runs (74 to 98 atoms): 1,143 to 1,195 s each on 16 vCPUs (AMD EPYC).", "a search for a fragment's poses among spectators with the learned potential PET-MAD (98 atoms): 659 s on 16 vCPUs (AMD EPYC).", "rev-vdW-DF2 search for a saddle and its ends in our DFT code, with the learned potential PET-MAD choosing the steps (98 atoms): 635 s on 16 vCPUs (AMD EPYC).", "r²SCAN+rVV10 single point on a slab in our DFT code, with a search for lower electronic states, 2 runs (88 to 98 atoms): 295 to 347 s each on 16 vCPUs (Intel Xeon).", "optB88-vdW single point on a slab in our DFT code, with a search for lower electronic states, 2 runs (88 to 98 atoms): 40 to 930 s each on 16 vCPUs (AMD EPYC, Intel Xeon).", "RPBE single point on a slab in our DFT code, with a search for lower electronic states, 2 runs (88 to 98 atoms): 24 to 288 s each on 16 vCPUs (AMD EPYC).", "rev-vdW-DF2 force constants of an adsorbate by finite differences in our DFT code, 2 runs (98 atoms): 413 to 480 s each on 16 vCPUs (Intel Xeon)."]}